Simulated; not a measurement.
{"formula": "BiFeOTe2", "space_group": "P1", "property": "surface energy and work function", "of": {"face": "(0 1 -1)", "terminations": ["Te, with Fe at 0.51 Å beneath it as cut", "Te, with Bi at 0.36 Å beneath it as cut"]}, "method": {"name": "r²SCAN on a slab", "program": "dft", "known_error": "In our r²SCAN tests on four faces of Fe and Ni, work functions were 0.25 to 1.0 eV too low, and Fe's mean surface energy matched measurement; other magnets' are untested."}, "notes": ["The slab was started in the crystal's magnetic order, and no other was tried at the face.", "The surface stress is rough: in our test on one face of a metal, it went from 0.8 to 1.9 N/m with the mesh and the thickness.", "The moments are sizes, for each element's outermost atoms, however deep those lie. Each is within a sphere whose radius is about 0.4 of its atom's shortest bond, so a change in that bond at the face changes the value by that alone.", "The cut breaks 4.4 Bi–Te (3.00 to 3.16 Å), 2.2 Fe–O (1.95 Å), 2.2 Fe–Te (2.88 Å) and 2.2 Te–Te (3.16 Å) bonds per nm², besides 2.2 Bi–Te (3.63 Å) contacts, for the two new faces together.", "The slab's two sides differ, so its energy and stress are their means, and any pair of numbers is in the order of the terminations.", "The slab is bare and stoichiometric. A learned potential (PET-OMat) chose its cut and starting positions, from which r²SCAN relaxed it, with its middle held. A reconstruction may have been missed, and no other thickness was tried.", "The values leave out spin–orbit coupling.", "The remaining notes are on the crystal's structure and ground state.", "r²SCAN can give a metal moments that are too large, or that the real one lacks, and can choose the wrong order."], "caution": "Some of these results are doubtful; see the notes after them.", "values": {"mean_surface_energy_J_per_m2": 0.29, "work_function_eV": [5.03, 4.6], "mean_tensile_surface_stress_averaged_over_directions_N_per_m": 1.0, "outer_atoms_move_out_from_slab_middle_A": [{"Te": 0.02}, {"Te": 0.38}], "moment_within_spheres_of_topmost_atoms_μB": [{"Fe": 3.14}, {"Fe": 3.08}], "their_moment_within_spheres_in_the_crystal_μB": [{"Fe": 3.14}, {"Fe": 3.06}]}, "structure": {"cell": {"a": 4.001, "b": 6.114, "c": 9.897, "alpha": 90.23, "beta": 90.04, "gamma": 106.41}, "sites": [["Bi", "1a", 0, 0, 0], ["Bi", "1a", 0.3997, 0.0055, 0.3227], ["Fe", "1a", 0.2135, 0.5037, 0.1602], ["Fe", "1a", 0.7047, 0.5032, 0.663], ["O", "1a", 0.0559, 0.1792, 0.1994], ["O", "1a", 0.3499, 0.8292, 0.122], ["Te", "1a", 0.1016, 0.2195, 0.608], ["Te", "1a", 0.3033, 0.7884, 0.7162], ["Te", "1a", 0.6359, 0.3912, 0.9458], ["Te", "1a", 0.7625, 0.6172, 0.3767]], "relaxed_in": "r²SCAN", "starting_structure": "a calculated one, made by putting other elements into a structure from the Materials Project or the Crystallography Open Database and relaxing it with the learned potential PET-OMat", "slab": {"atoms": 60, "thickness_A": 15.2, "surface_cell": {"a": 8.0, "b": 11.61, "gamma": 98.6}}}, "ground_state": {"method": "r²SCAN", "program": "dft", "energy_above_hull_meV_per_atom": 271, "magnetic_order": "antiferromagnetic"}, "notes_on_the_results": {"notes": ["Relaxing moves Te atoms by up to 1.0 Å, so the values are of a face that has rearranged, and may no longer end as it was cut.", "The atoms of so soft a crystal can stay where the learned potential left them, with forces under the limit, so the outer atoms' moves are unsure.", "Another cut of this face gives 0.29 J/m², as the mean of its two sides.", "The remaining notes are on the crystal's structure and ground state.", "The crystal's relaxation began in space group C2/m with 10 atoms in the primitive cell, and didn't keep that symmetry."]}, "run_times": {"this_property": ["The learned potential PET-OMat, first guess at the structure, which DFT may not use (20 atoms): 17 s on 4 vCPUs (Intel Xeon).", "The learned potential PET-OMat, screening and relaxations of candidate slabs, 4 runs: from 75 s (at most 96 atoms, 1 face) to 4.4 min (at most 96 atoms, 13 faces) on 16 vCPUs (AMD EPYC), summing to 9.6 min.", "r²SCAN relaxation in a fixed cell, 6 runs (spin-polarised, cell with vacuum): from 3.6 min (40 atoms, 30 k-points, 9 steps) to 15 min (60 atoms, 20 k-points, 15 steps) on 16 vCPUs (AMD EPYC), summing to 55 min.", "r²SCAN single point, 9 runs (spin-polarised): from 3.1 min (40 atoms, 63 k-points, cell with vacuum) to 8.1 min (40 atoms, 42 k-points, cell with vacuum) on 16 vCPUs (AMD EPYC), summing to 49 min.", "Together these used 30 vCPU-hours.", "These runs were for 6 cuts of its faces together."]}}